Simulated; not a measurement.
{"formula": "La2YAg2Al7", "space_group": "R-3m", "property": "electric field gradients and quadrupole couplings", "method": {"name": "r²SCAN", "program": "dft", "known_error": "In our tests on 74 crystals, 83 quadrupole couplings of various elements lay typically 10% from the measured ones, and within 25% four times in five, though small ones can be far off."}, "notes": ["The gradients are for atoms at rest. Vzz is the tensor's principal value of largest size. A coupling is the size of eQVzz/h, for the isotope's tabulated quadrupole moment Q (Stone, IAEA, INDC(NDS)-0833, 2021). A site's number counts its element's sites in the structure's order."], "caution": "Some of these results are doubtful; see the notes after them.", "structure": {"cell": {"a": 5.638, "c": 26.882}, "sites": [["La", "6c", 0, 0, 0.1428], ["Y", "3a", 0, 0, 0], ["Ag", "6c", 0, 0, 0.3359], ["Al", "3b", 0, 0, 0.5], ["Al", "18h", 0.1634, 0.8366, 0.253]], "relaxed_in": "r²SCAN", "starting_structure": "a calculated one from the Open Quantum Materials Database"}, "values": {"sites": {"La": {"Vzz_1e21_V_per_m2": -3.47, "asymmetry": 0.0, "isotope": "139La", "quadrupole_coupling_size_MHz": 17.3, "highest_NQR_line_MHz": 3.7}, "Y": {"Vzz_1e21_V_per_m2": 2.61, "asymmetry": 0.0}, "Ag": {"Vzz_1e21_V_per_m2": -3.64, "asymmetry": 0.0}, "Al1": {"Vzz_1e21_V_per_m2": 1.71, "asymmetry": 0.0, "Vzz_axis": "along c", "isotope": "27Al", "quadrupole_coupling_size_MHz": 6.08, "highest_NQR_line_MHz": 1.82}, "Al2": {"Vzz_1e21_V_per_m2": 1.03, "asymmetry": 0.06, "Vzz_axis": "at 72° to its shortest bond (to Ag)", "isotope": "27Al", "quadrupole_coupling_size_MHz": 3.65, "highest_NQR_line_MHz": 1.09}}}, "ground_state": {"method": "r²SCAN", "program": "dft", "energy_above_hull_meV_per_atom": 50, "magnetic_order": "none"}, "notes_on_the_results": {"notes": ["By Löwdin's projections, Al1's p orbital along the axis of Vzz holds 0.63 electrons, and the two across it 0.77 each on average; Al2's p orbital along the axis of Vzz holds 0.70 electrons, and the two across it 0.84 each on average. These counts move charge from anions to cations, so they compare only between sites with like neighbours, and to about 0.03 electron. In our tests an imbalance of under 0.2 electron followed the gradient poorly.", "At La, Y and Ag, a coarser mesh of k-points may change the gradient by up to a quarter, or by 0.04 × 10²¹ V/m² where it is small."]}, "run_times": {"this_property": ["r²SCAN single point with electric field gradients (12 atoms, 864 k-points): 10 s on 16 vCPUs (AMD EPYC).", "r²SCAN single point with electric field gradients (12 atoms, 392 k-points): 18 s on 4 vCPUs (AMD EPYC).", "r²SCAN single point (12 atoms, 392 k-points): 23 s on 4 vCPUs (AMD EPYC).", "Together these used 5.4 vCPU-minutes."]}}